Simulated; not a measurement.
{"series": "A molecule breaks one of a surface atom's bonds (the proton's relay: none; the surface: amorphous Si₃N₄ with 4.3 NH₂ and 4.3 NH per nm²; the site: 2; the bond: to NH₂; the atom's end groups: (NH₂); the atom's bonds to the solid: 3)", "what_changes": "the etchant", "about": "These values are gathered from the members' own records, and the series may have further members that aren't given here. A pair of members is compared in the methods that have both. The methods disagree on it if two put it in opposite orders, each by more than any stated margin, and it's otherwise too close to tell if one is within that margin. Signs are counted likewise. A percentage is null where the mean size is within the margin. Agreement between methods doesn't show that they're right.", "quantities": [{"quantity": "the barrier from the lowest earlier minimum on the surface to the saddle, in eV", "methods_and_checks": ["Plane-wave PAW DFT on slabs in VASP 6.6.1, with no zero-point terms. A learned potential proposed the structures, r²SCAN+rVV10 converged them, and any other method is a single point on those. Where 17 saddles from the same search were set against experiments, mostly for small molecules on silicon and metals, r²SCAN+rVV10's energy from the gas was off by 0.38 eV on average (70% of their mean size), and too low in 16. Against seven measured activation energies of eliminations from silanes, halodisilanes and germanes in the gas, r²SCAN+rVV10 with zero-point terms was off by 0.18 eV on average (8%), and missed our mark on the changes between like reactions (0.28 eV off, or about 100% of their mean size). On those molecules ωB97M-V (7%) and CCSD(T) (5%) met our marks. The highest step of one atom's removal didn't predict the measured activation energies of eight whole etches of Si and SiO₂, and missed our mark. Three of those, all by halogens or their atoms, had a stage for which no path to a stable product was found, and the other five were off by 0.8 eV on average (about 80%). These checks, and any counts of repeated searches, are from calculations in our DFT code, another code. The quickest 26 of 28 steps that were searched afresh in both codes had the same sort of outcome, though in one a search found only a part of the path. Their r²SCAN+rVV10 barriers and other energies differed by a mean 0.018 eV (under 2%), and by at most 0.05 eV but for two reaction energies (0.13 and 0.28 eV), whose searches probably found different products. The other 2 weren't compared. RPBE has no dispersion term, so can put a state that dispersion binds, as it does a large adsorbed molecule, far too high. The methods' agreement is therefore also counted without it."], "members": [{"member": "HCl", "note": "Its own record lists a doubt. Its path starts with one bond already parted, for which no saddle was located. In its adsorbed complex a proton is shared or has passed to a base.", "r²SCAN+rVV10": 1.8, "HSE06-D3(BJ)": 1.85, "rev-vdW-DF2": 1.69, "RPBE": 1.68}, {"member": "HF", "note": "Its own record lists a doubt. In its adsorbed complex a proton is shared or has passed to a base.", "r²SCAN+rVV10": 1.05, "HSE06-D3(BJ)": 1.08, "rev-vdW-DF2": 1.03, "RPBE": 1.06}, {"member": "H₂O", "note": "Other bonds changed too, so its value isn't this step's."}], "agreement": {"margin": 0.03, "all methods but RPBE": {"on_each_member's_sign": {"agree": 2, "disagree": 0}, "on_each_pair's_order": {"agree": 1, "disagree": 0}}, "all methods": {"on_each_member's_sign": {"agree": 2, "disagree": 0}, "on_each_pair's_order": {"agree": 1, "disagree": 0}}, "HSE06-D3(BJ) against r²SCAN+rVV10": {"on_each_member's_sign": {"agree": 2, "disagree": 0}, "on_each_pair's_order": {"agree": 1, "disagree": 0}, "mean_difference": 0.04, "mean_absolute_difference_as_percent_of_the_mean_size": 2.8, "mean_absolute_difference_in_changes_between_members_as_percent_of_their_mean_size": 2.7}, "rev-vdW-DF2 against r²SCAN+rVV10": {"on_each_member's_sign": {"agree": 2, "disagree": 0}, "on_each_pair's_order": {"agree": 1, "disagree": 0}, "mean_difference": -0.065, "mean_absolute_difference_as_percent_of_the_mean_size": 4.6, "mean_absolute_difference_in_changes_between_members_as_percent_of_their_mean_size": 12.0}, "RPBE against r²SCAN+rVV10": {"on_each_member's_sign": {"agree": 2, "disagree": 0}, "on_each_pair's_order": {"agree": 1, "disagree": 0}, "mean_difference": -0.055, "mean_absolute_difference_as_percent_of_the_mean_size": 4.6, "mean_absolute_difference_in_changes_between_members_as_percent_of_their_mean_size": 17.3}}}, {"quantity": "the largest rise on the whole way from the reactants to the products, any desorption included, in eV", "methods_and_checks": ["Plane-wave PAW DFT on slabs in VASP 6.6.1, with no zero-point terms. A learned potential proposed the structures, r²SCAN+rVV10 converged them, and any other method is a single point on those. Where 17 saddles from the same search were set against experiments, mostly for small molecules on silicon and metals, r²SCAN+rVV10's energy from the gas was off by 0.38 eV on average (70% of their mean size), and too low in 16. Against seven measured activation energies of eliminations from silanes, halodisilanes and germanes in the gas, r²SCAN+rVV10 with zero-point terms was off by 0.18 eV on average (8%), and missed our mark on the changes between like reactions (0.28 eV off, or about 100% of their mean size). On those molecules ωB97M-V (7%) and CCSD(T) (5%) met our marks. The highest step of one atom's removal didn't predict the measured activation energies of eight whole etches of Si and SiO₂, and missed our mark. Three of those, all by halogens or their atoms, had a stage for which no path to a stable product was found, and the other five were off by 0.8 eV on average (about 80%). These checks, and any counts of repeated searches, are from calculations in our DFT code, another code. The quickest 26 of 28 steps that were searched afresh in both codes had the same sort of outcome, though in one a search found only a part of the path. Their r²SCAN+rVV10 barriers and other energies differed by a mean 0.018 eV (under 2%), and by at most 0.05 eV but for two reaction energies (0.13 and 0.28 eV), whose searches probably found different products. The other 2 weren't compared. RPBE has no dispersion term, so can put a state that dispersion binds, as it does a large adsorbed molecule, far too high. The methods' agreement is therefore also counted without it."], "members": [{"member": "HCl", "note": "Its own record lists a doubt. Its path starts with one bond already parted, for which no saddle was located. In its adsorbed complex a proton is shared or has passed to a base.", "r²SCAN+rVV10": 1.8, "HSE06-D3(BJ)": 1.85, "rev-vdW-DF2": 1.69, "RPBE": 1.68}, {"member": "HF", "note": "Its own record lists a doubt. In its adsorbed complex a proton is shared or has passed to a base.", "r²SCAN+rVV10": 1.05, "HSE06-D3(BJ)": 1.08, "rev-vdW-DF2": 1.03, "RPBE": 1.06}, {"member": "H₂O", "note": "Other bonds changed too, so its value isn't this step's."}], "agreement": {"margin": 0.03, "all methods but RPBE": {"on_each_member's_sign": {"agree": 2, "disagree": 0}, "on_each_pair's_order": {"agree": 1, "disagree": 0}}, "all methods": {"on_each_member's_sign": {"agree": 2, "disagree": 0}, "on_each_pair's_order": {"agree": 1, "disagree": 0}}, "HSE06-D3(BJ) against r²SCAN+rVV10": {"on_each_member's_sign": {"agree": 2, "disagree": 0}, "on_each_pair's_order": {"agree": 1, "disagree": 0}, "mean_difference": 0.04, "mean_absolute_difference_as_percent_of_the_mean_size": 2.8, "mean_absolute_difference_in_changes_between_members_as_percent_of_their_mean_size": 2.7}, "rev-vdW-DF2 against r²SCAN+rVV10": {"on_each_member's_sign": {"agree": 2, "disagree": 0}, "on_each_pair's_order": {"agree": 1, "disagree": 0}, "mean_difference": -0.065, "mean_absolute_difference_as_percent_of_the_mean_size": 4.6, "mean_absolute_difference_in_changes_between_members_as_percent_of_their_mean_size": 12.0}, "RPBE against r²SCAN+rVV10": {"on_each_member's_sign": {"agree": 2, "disagree": 0}, "on_each_pair's_order": {"agree": 1, "disagree": 0}, "mean_difference": -0.055, "mean_absolute_difference_as_percent_of_the_mean_size": 4.6, "mean_absolute_difference_in_changes_between_members_as_percent_of_their_mean_size": 17.3}}}, {"quantity": "the saddle's energy from the gas, in eV", "methods_and_checks": ["Plane-wave PAW DFT on slabs in VASP 6.6.1, with no zero-point terms. A learned potential proposed the structures, r²SCAN+rVV10 converged them, and any other method is a single point on those. Where 17 saddles from the same search were set against experiments, mostly for small molecules on silicon and metals, r²SCAN+rVV10's energy from the gas was off by 0.38 eV on average (70% of their mean size), and too low in 16. Against seven measured activation energies of eliminations from silanes, halodisilanes and germanes in the gas, r²SCAN+rVV10 with zero-point terms was off by 0.18 eV on average (8%), and missed our mark on the changes between like reactions (0.28 eV off, or about 100% of their mean size). On those molecules ωB97M-V (7%) and CCSD(T) (5%) met our marks. The highest step of one atom's removal didn't predict the measured activation energies of eight whole etches of Si and SiO₂, and missed our mark. Three of those, all by halogens or their atoms, had a stage for which no path to a stable product was found, and the other five were off by 0.8 eV on average (about 80%). These checks, and any counts of repeated searches, are from calculations in our DFT code, another code. The quickest 26 of 28 steps that were searched afresh in both codes had the same sort of outcome, though in one a search found only a part of the path. Their r²SCAN+rVV10 barriers and other energies differed by a mean 0.018 eV (under 2%), and by at most 0.05 eV but for two reaction energies (0.13 and 0.28 eV), whose searches probably found different products. The other 2 weren't compared. RPBE has no dispersion term, so can put a state that dispersion binds, as it does a large adsorbed molecule, far too high. The methods' agreement is therefore also counted without it."], "members": [{"member": "HCl", "note": "Its own record lists a doubt. Its path starts with one bond already parted, for which no saddle was located. In its adsorbed complex a proton is shared or has passed to a base.", "r²SCAN+rVV10": 0.43, "HSE06-D3(BJ)": 0.45, "rev-vdW-DF2": 0.39, "RPBE": 0.98}, {"member": "HF", "note": "Its own record lists a doubt. In its adsorbed complex a proton is shared or has passed to a base.", "r²SCAN+rVV10": 0.11, "HSE06-D3(BJ)": 0.22, "rev-vdW-DF2": 0.11, "RPBE": 0.51}, {"member": "H₂O", "note": "Other bonds changed too, so its value isn't this step's."}], "agreement": {"margin": 0.03, "all methods but RPBE": {"on_each_member's_sign": {"agree": 2, "disagree": 0}, "on_each_pair's_order": {"agree": 1, "disagree": 0}}, "all methods": {"on_each_member's_sign": {"agree": 2, "disagree": 0}, "on_each_pair's_order": {"agree": 1, "disagree": 0}}, "HSE06-D3(BJ) against r²SCAN+rVV10": {"on_each_member's_sign": {"agree": 2, "disagree": 0}, "on_each_pair's_order": {"agree": 1, "disagree": 0}, "mean_difference": 0.065, "mean_absolute_difference_as_percent_of_the_mean_size": 24.1, "mean_absolute_difference_in_changes_between_members_as_percent_of_their_mean_size": 28.1}, "rev-vdW-DF2 against r²SCAN+rVV10": {"on_each_member's_sign": {"agree": 2, "disagree": 0}, "on_each_pair's_order": {"agree": 1, "disagree": 0}, "mean_difference": -0.02, "mean_absolute_difference_as_percent_of_the_mean_size": 7.4, "mean_absolute_difference_in_changes_between_members_as_percent_of_their_mean_size": 12.5}, "RPBE against r²SCAN+rVV10": {"on_each_member's_sign": {"agree": 2, "disagree": 0}, "on_each_pair's_order": {"agree": 1, "disagree": 0}, "mean_difference": 0.475, "mean_absolute_difference_as_percent_of_the_mean_size": 175.9, "mean_absolute_difference_in_changes_between_members_as_percent_of_their_mean_size": 46.9}}}, {"quantity": "the adsorption energy, in eV", "methods_and_checks": ["Plane-wave PAW DFT on slabs in VASP 6.6.1, with no zero-point terms. A learned potential proposed the structures, r²SCAN+rVV10 converged them, and any other method is a single point on those. Where 17 saddles from the same search were set against experiments, mostly for small molecules on silicon and metals, r²SCAN+rVV10's energy from the gas was off by 0.38 eV on average (70% of their mean size), and too low in 16. Against seven measured activation energies of eliminations from silanes, halodisilanes and germanes in the gas, r²SCAN+rVV10 with zero-point terms was off by 0.18 eV on average (8%), and missed our mark on the changes between like reactions (0.28 eV off, or about 100% of their mean size). On those molecules ωB97M-V (7%) and CCSD(T) (5%) met our marks. The highest step of one atom's removal didn't predict the measured activation energies of eight whole etches of Si and SiO₂, and missed our mark. Three of those, all by halogens or their atoms, had a stage for which no path to a stable product was found, and the other five were off by 0.8 eV on average (about 80%). These checks, and any counts of repeated searches, are from calculations in our DFT code, another code. The quickest 26 of 28 steps that were searched afresh in both codes had the same sort of outcome, though in one a search found only a part of the path. Their r²SCAN+rVV10 barriers and other energies differed by a mean 0.018 eV (under 2%), and by at most 0.05 eV but for two reaction energies (0.13 and 0.28 eV), whose searches probably found different products. The other 2 weren't compared. RPBE has no dispersion term, so can put a state that dispersion binds, as it does a large adsorbed molecule, far too high. The methods' agreement is therefore also counted without it."], "members": [{"member": "HCl", "note": "Its own record lists a doubt. Its path starts with one bond already parted, for which no saddle was located. In its adsorbed complex a proton is shared or has passed to a base.", "r²SCAN+rVV10": -1.37, "HSE06-D3(BJ)": -1.39, "rev-vdW-DF2": -1.3, "RPBE": -0.7}, {"member": "HF", "note": "Its own record lists a doubt. In its adsorbed complex a proton is shared or has passed to a base.", "r²SCAN+rVV10": -0.93, "HSE06-D3(BJ)": -0.86, "rev-vdW-DF2": -0.92, "RPBE": -0.54}, {"member": "H₂O", "note": "Its own record lists a doubt.", "r²SCAN+rVV10": -0.73, "HSE06-D3(BJ)": -0.69, "rev-vdW-DF2": -0.67, "RPBE": -0.23}], "agreement": {"margin": 0.03, "all methods but RPBE": {"on_each_member's_sign": {"agree": 3, "disagree": 0}, "on_each_pair's_order": {"agree": 3, "disagree": 0}}, "all methods": {"on_each_member's_sign": {"agree": 3, "disagree": 0}, "on_each_pair's_order": {"agree": 3, "disagree": 0}}, "HSE06-D3(BJ) against r²SCAN+rVV10": {"on_each_member's_sign": {"agree": 3, "disagree": 0}, "on_each_pair's_order": {"agree": 3, "disagree": 0}, "mean_difference": 0.03, "mean_absolute_difference_as_percent_of_the_mean_size": 4.3, "mean_absolute_difference_in_changes_between_members_as_percent_of_their_mean_size": 14.1}, "rev-vdW-DF2 against r²SCAN+rVV10": {"on_each_member's_sign": {"agree": 3, "disagree": 0}, "on_each_pair's_order": {"agree": 3, "disagree": 0}, "mean_difference": 0.0467, "mean_absolute_difference_as_percent_of_the_mean_size": 4.6, "mean_absolute_difference_in_changes_between_members_as_percent_of_their_mean_size": 9.4}, "RPBE against r²SCAN+rVV10": {"on_each_member's_sign": {"agree": 3, "disagree": 0}, "on_each_pair's_order": {"agree": 3, "disagree": 0}, "mean_difference": 0.52, "mean_absolute_difference_as_percent_of_the_mean_size": 51.5, "mean_absolute_difference_in_changes_between_members_as_percent_of_their_mean_size": 43.8}}}, {"quantity": "the reaction energy, in eV", "methods_and_checks": ["Plane-wave PAW DFT on slabs in VASP 6.6.1, with no zero-point terms. A learned potential proposed the structures, r²SCAN+rVV10 converged them, and any other method is a single point on those. Where 17 saddles from the same search were set against experiments, mostly for small molecules on silicon and metals, r²SCAN+rVV10's energy from the gas was off by 0.38 eV on average (70% of their mean size), and too low in 16. Against seven measured activation energies of eliminations from silanes, halodisilanes and germanes in the gas, r²SCAN+rVV10 with zero-point terms was off by 0.18 eV on average (8%), and missed our mark on the changes between like reactions (0.28 eV off, or about 100% of their mean size). On those molecules ωB97M-V (7%) and CCSD(T) (5%) met our marks. The highest step of one atom's removal didn't predict the measured activation energies of eight whole etches of Si and SiO₂, and missed our mark. Three of those, all by halogens or their atoms, had a stage for which no path to a stable product was found, and the other five were off by 0.8 eV on average (about 80%). These checks, and any counts of repeated searches, are from calculations in our DFT code, another code. The quickest 26 of 28 steps that were searched afresh in both codes had the same sort of outcome, though in one a search found only a part of the path. Their r²SCAN+rVV10 barriers and other energies differed by a mean 0.018 eV (under 2%), and by at most 0.05 eV but for two reaction energies (0.13 and 0.28 eV), whose searches probably found different products. The other 2 weren't compared. RPBE has no dispersion term, so can put a state that dispersion binds, as it does a large adsorbed molecule, far too high. The methods' agreement is therefore also counted without it."], "members": [{"member": "HCl", "note": "Its own record lists a doubt. In its adsorbed complex a proton is shared or has passed to a base.", "r²SCAN+rVV10": -0.28, "HSE06-D3(BJ)": -0.33, "rev-vdW-DF2": -0.3, "RPBE": -0.34}, {"member": "HF", "note": "Its own record lists a doubt. In its adsorbed complex a proton is shared or has passed to a base. It's to the lowest product found.", "r²SCAN+rVV10": -1.01, "HSE06-D3(BJ)": -0.89, "rev-vdW-DF2": -0.92, "RPBE": -1.11}, {"member": "H₂O", "note": "Its own record lists a doubt. It's to the lowest product found.", "r²SCAN+rVV10": -0.66, "HSE06-D3(BJ)": -0.58, "rev-vdW-DF2": -0.61, "RPBE": -0.68}], "agreement": {"margin": 0.03, "all methods but RPBE": {"on_each_member's_sign": {"agree": 3, "disagree": 0}, "on_each_pair's_order": {"agree": 3, "disagree": 0}}, "all methods": {"on_each_member's_sign": {"agree": 3, "disagree": 0}, "on_each_pair's_order": {"agree": 3, "disagree": 0}}, "HSE06-D3(BJ) against r²SCAN+rVV10": {"on_each_member's_sign": {"agree": 3, "disagree": 0}, "on_each_pair's_order": {"agree": 3, "disagree": 0}, "mean_difference": 0.05, "mean_absolute_difference_as_percent_of_the_mean_size": 12.8, "mean_absolute_difference_in_changes_between_members_as_percent_of_their_mean_size": 23.3}, "rev-vdW-DF2 against r²SCAN+rVV10": {"on_each_member's_sign": {"agree": 3, "disagree": 0}, "on_each_pair's_order": {"agree": 3, "disagree": 0}, "mean_difference": 0.04, "mean_absolute_difference_as_percent_of_the_mean_size": 8.2, "mean_absolute_difference_in_changes_between_members_as_percent_of_their_mean_size": 15.1}, "RPBE against r²SCAN+rVV10": {"on_each_member's_sign": {"agree": 3, "disagree": 0}, "on_each_pair's_order": {"agree": 3, "disagree": 0}, "mean_difference": -0.06, "mean_absolute_difference_as_percent_of_the_mean_size": 9.2, "mean_absolute_difference_in_changes_between_members_as_percent_of_their_mean_size": 11.0}}}]}